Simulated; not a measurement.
{"title": "Selective deposition: a molecule's loss from a full layer of CF₃COOH [trifluoroacetic acid] on bare TiN(100), by H₂ [hydrogen]", "notation": "A star marks what is bound to the surface. Where an atom or a bond is called the face's, it may be the layer's.", "scope": "Only a few sorts of loss were searched, and “the by-product” is whatever leaves the layer. The co-reactant has to react within the layer. Any that splits elsewhere on the metal and diffuses in is left out. No other isomer of what leaves was searched.", "series": [{"series": "Selective deposition: a molecule's loss from a layer of CF₃COOH [trifluoroacetic acid] on each surface, by H₂ [hydrogen]", "what_changes": "the surface"}, {"series": "Selective deposition: a molecule's loss from a layer of each inhibitor on bare TiN(100), by H₂ [hydrogen]", "what_changes": "the inhibitor"}, {"series": "Selective deposition: a molecule's loss from a layer of CF₃COOH [trifluoroacetic acid] on bare TiN(100), by each co-reactant", "what_changes": "the co-reactant"}], "method": {"slab": "The slab was cut from the bulk crystal, with 4 atomic layers. The lowest 2 are held at the bulk's places. Its pattern was then repeated in a wider cell. It carries a layer of C₂O₂F₃ from CF₃COOH, held by O–Ti bonds (CF₃COOH → C₂O₂F₃* + ½ H₂), with 10 in the cell, or 5.6 per nm². Learned potentials proposed that packing, and it's full by our own criterion. For each sort of loss up to three molecules were tried, from the half that the potential finds better held (or the nearest pairs, for a disulfide), and the easiest is given. A weaker one may go sooner, and the last ones later. For this record DFT relaxed all but the 80 held atoms of the slab's 230 (Ti₈₀C₂₀N₈₀O₂₀F₃₀), in a periodic cell of 13.36 by 13.36 Å at 90° (1.78 nm²) that is 27.5 Å high.", "dft": "Plane-wave PAW DFT, with a cutoff of 570 eV (around which the plane waves fade out), a 2×2 mesh of k-points shifted from Γ by 0.5 and 0.5 of a step, Gaussian smearing of 0.2 eV and a dipole correction. Each gas is one molecule in a box, at the same cutoff. Structures were converged on r²SCAN+rVV10's own forces, to 0.03 eV/Å unless a doubt says otherwise, by our optimiser, in which a learned potential only chooses the next point. Each energy is then a single point with a search for lower electronic states, magnetic ones included. The values in optB88-vdW, rev-vdW-DF2 and RPBE are such single points on r²SCAN+rVV10's structures, and not those methods' own minima or saddles. RPBE has no dispersion term, so can put a state that dispersion binds, as it does a large adsorbed molecule, far too high.", "search_for_poses": "The bound state is the lowest unreacted one that the searches for reactions met, so only places near the reacting sites were tried.", "search_for_reactions": "The sorts of reaction were chosen by rule, from the molecule's groups and the face's sites. Each was searched with the potential PET-MAD (PET-MAD-S 1.6, learned from r²SCAN without spin), with D3(BJ) added, from many docked starts at a few sites of each kind, by climbing from half-made bonds and by driving them. DFT followed the likeliest paths of the likeliest sorts, going by their tops and by how firmly their products are held. A product is its own path's, and a lower one may lie at another site. A saddle has a negative curvature in DFT, and was followed down on both sides. No barrier was searched for between the gas, the bound state and a path's own start. A lower path, or another reaction altogether, may exist.", "warnings": "The optimiser's points go through the program's interface for dynamics, which can warn of a trajectory's energy whenever the search jumps to an unrelated structure. A real change of electronic state at a given structure shows against its single point, and is then listed as a doubt.", "states": "All of these are r²SCAN+rVV10's, unless a key names another method. An atom's number is its place in the cell, and a bonded neighbour is any atom within about 1.3 times the sum of the covalent radii, which at a saddle can be a mere contact. Energies count from the surface before the step, with any arriving gas far away. An imaginary wavenumber is from DFT's curvature along a direction that the optimiser's model gave, so its size is a lower limit. Where a molecule has no bound empty level, its LUMO is a state of its box. The dipole is the whole cell's, and is positive where its positive end is on top. Lists of vibrations hold the other atoms still, and so can give a smaller imaginary one. Positions are those of the molecule and the atoms that hold it, with the vacuum along +z."}, "known_errors": ["This method's transition states missed our check against measurements: r²SCAN+rVV10 put 18 of 19, mostly of small molecules on silicon and metals, lower against the gas than experiments do, and was off by 0.38 eV on average (76% of their mean size, or 3.7 decades in a rate at 250 °C), and rev-vdW-DF2 by 0.30 eV (59%). A second check judged r²SCAN+rVV10's mean errors by pass marks that we fixed beforehand. Its measurements are mostly of small molecules, and its desorptions mostly of weakly bound ones, near 200 K. The 55 free-energy barriers to desorption from metals were 22% off, mostly too high, which passes, but is no better than guessing one value for all (rev-vdW-DF2 was 30% off, mostly too low, and misses). Without Au and Ag r²SCAN+rVV10's error is 32%, which would miss. The 31 on bare oxides and graphite were 18% off, which passes (rev-vdW-DF2 was 29% off, and misses). The 20 prefactors of desorption were 1.5 decades off, mostly too high, which only just passes, but is no better than guessing one value for all. The 16 free-energy barriers to a first reaction on metals were 26% off, mostly too low, which misses (rev-vdW-DF2 was 26% off, mostly too low, and misses). The 14 free-energy barriers to a layer's decomposition on metals were 51% off, mostly too high, which misses, and is no better than guessing one value for all (rev-vdW-DF2 was 50% off, and misses). The worst was four times too high, in a perfect layer that left its fragments no free site, and 3 more layers gave no value. The 10 chances that a precursor reacts at a collision were 4.2 decades off, too high in 8, which misses, and is no better than guessing one value for all (rev-vdW-DF2 was 4.0 decades off, too high in 8, and misses). About half of those references are our estimates from the dose that saturates a face, whereas the calculation is for its best site. The 12 chances that H₂ or CH₄ reacts at a collision with a metal were 1.6 decades off, too high in 12, which passes (rev-vdW-DF2 was 1.0 decades off, too high in 10, and passes). The 43 full layers' densities were 27% off, which misses. On metals the outcome was right for 42 of 43 molecules that react on heating, and 18 of 27 that leave whole, which misses. Another 5 of its slowest cases hadn't ended. No rate was checked for a precursor of Mo, Ru or Hf, on a native oxide, or for any precursor on a layer.", "Outside the rates, energies are electronic ones, extrapolated to no smearing, with no zero-point, thermal or entropy terms and no spin–orbit coupling. They hold for this slab and coverage, and the slab's size wasn't varied for this case.", "The layer is one small, perfect patch, and its neighbours' rearranging adds noise to every energy. A molecule beside a gap, a step or an earlier loss may go much sooner. One that has made further bonds to the face or to its neighbours, which this layer leaves out, may go much later.", "These are calculated steps on ideal slabs, and no forecast of whether or where a film grows, even where the methods agree. A rule that we built on such steps called 22 of 50 published cases of selective deposition rightly (44%), where always saying “no selectivity” gets 25."], "doubts": ["Some of these results are doubtful; see the notes after them."], "binding": {"value": {"quantity": "adsorption energy, which is negative where it binds. With its sign turned it's the barrier to desorption, if none lies in the way of adsorption", "eV": {"r²SCAN+rVV10": -0.03, "optB88-vdW": -0.06, "rev-vdW-DF2": -0.04, "RPBE": 0.0}, "agreement": "The slab's 3 methods with dispersion agree on the sign, and span 0.03 eV."}, "held_by": "no bond or hydrogen bond, going by distances", "shortest_distances_Å": {"its H to the face's F": 2.91}, "states": {"the surface alone": {"bonded_neighbours_Å": {"F179": "C178 1.34", "F214": "C213 1.33"}, "bader_charges_e": {"F179": -0.66, "F214": -0.66}, "work_function_eV": 5.73, "dipole_e_Å": -3.2}, "the free molecule": {"bonded_neighbours_Å": {"H231": "H232 0.74"}, "bader_charges_e": {"H231": 0.0}, "homo_lumo_gap_eV": {"r²SCAN+rVV10": 10.91}}, "the bound molecule": {"bonded_neighbours_Å": {"F179": "C178 1.34", "F214": "C213 1.33", "H231": "H232 0.74"}, "bader_charges_e": {"F179": -0.66, "F214": -0.66, "H231": 0.01, "sum over the atoms from the gas": 0.01}, "work_function_eV": 5.73, "dipole_e_Å": -3.2}}, "vibrations": {"method": "r²SCAN+rVV10, harmonic, with imaginary wavenumbers written as negative", "moving_atoms": "H2", "zero_point_energy_less_the_reactants_eV": 0.02, "wavenumbers_per_cm": [4414, 121, 110, 75, 47, -17]}, "positions_Å": "C178 5.98 8.11 16.48; F179 7.11 8.70 16.86; C213 9.71 6.70 16.48; F214 9.63 7.93 16.95; H231 8.57 9.35 19.30; H232 9.15 9.63 19.66"}, "reactions": [{"sort": "the group's replacement by the co-reactant", "equation": "C₂F₃O₂* + H₂ → CF₃COOH + H*", "reacting_bonds": {"where_the_path's_search_began": "at a Ti atom bonded to five N and one O, for the first molecule that was tried", "bonds_to_form": ["H232–O217"], "bonds_to_break": ["H231–H232"], "pairs_that_the_search_drew_together": ["H231–Ti126"], "bonds_free_to_break_or_stay": ["O217–Ti126", "O219–Ti131"]}, "outcome": "One saddle was found on the path.", "doubts": ["Some of these results are doubtful; see the notes after them."], "values": [{"quantity": "barrier, from the bound molecule to the highest saddle", "eV": {"r²SCAN+rVV10": 1.57, "optB88-vdW": 1.66, "rev-vdW-DF2": 1.62, "RPBE": 1.87}, "agreement": "The slab's 3 methods with dispersion span 0.09 eV, or 6% of r²SCAN+rVV10's value."}, {"quantity": "energy of the highest saddle, from the reactants apart", "eV": {"r²SCAN+rVV10": 1.54, "optB88-vdW": 1.6, "rev-vdW-DF2": 1.59, "RPBE": 1.86}, "agreement": "The slab's 3 methods with dispersion agree on the sign, and span 0.06 eV, or 4% of r²SCAN+rVV10's value. RPBE, without dispersion, has the same sign as r²SCAN+rVV10."}, {"quantity": "reaction energy with all the products on the surface, from the reactants apart", "eV": {"r²SCAN+rVV10": 1.51, "optB88-vdW": 1.58, "rev-vdW-DF2": 1.58, "RPBE": 1.89}, "agreement": "The slab's 3 methods with dispersion agree on the sign, and span 0.07 eV, or 5% of r²SCAN+rVV10's value. RPBE, without dispersion, has the same sign as r²SCAN+rVV10."}, {"quantity": "reaction energy with the by-product in the gas, from the reactants apart", "eV": {"r²SCAN+rVV10": 3.02, "optB88-vdW": 2.93, "rev-vdW-DF2": 2.64, "RPBE": 1.14}, "agreement": "The slab's 3 methods with dispersion agree on the sign, and span 0.38 eV, or 13% of r²SCAN+rVV10's value. RPBE, without dispersion, has the same sign as r²SCAN+rVV10."}, {"quantity": "desorption energy of the by-product, which includes the surface's relaxation afterwards, with no barrier searched for", "eV": {"r²SCAN+rVV10": 1.51, "optB88-vdW": 1.35, "rev-vdW-DF2": 1.06, "RPBE": -0.75}, "agreement": "The slab's 3 methods with dispersion agree on the sign, and span 0.45 eV, or 30% of r²SCAN+rVV10's value. RPBE, without dispersion, has the opposite sign to r²SCAN+rVV10."}], "states": [{"state": "the path's start", "is": "a minimum", "energy_eV": 0.99, "lengths_Å": {"H232–O217": 1.9, "H231–H232": 0.77, "H231–Ti126": 2.1, "O217–Ti126": 3.5, "O219–Ti131": 1.94}}, {"state": "the saddle", "is": "a saddle", "energy_eV": 1.54, "lengths_Å": {"H232–O217": 0.99, "H231–H232": 1.71, "H231–Ti126": 1.73, "O217–Ti126": 3.68, "O219–Ti131": 2.13}, "angles_deg": {"H231–H232–O217": 119, "Ti126–O217–H232": 27}, "imaginary_wavenumber_per_cm": 256, "bonded_neighbours_Å": {"Ti126": "H231 1.73, N144 2.09, N143 2.11, N149 2.12, N148 2.13, N106 2.15", "Ti131": "N111 2.11, N154 2.11, N155 2.11, N148 2.11, N149 2.12, O219 2.13", "O217": "H232 0.99, C218 1.28", "O219": "C218 1.23, Ti131 2.13", "H231": "Ti126 1.73", "H232": "O217 0.99"}, "bader_charges_e": {"Ti126": 1.92, "Ti131": 1.97, "O217": -1.18, "O219": -1.26, "H231": -0.48, "H232": 0.64}, "work_function_eV": 5.63, "dipole_e_Å": -3.1}, {"state": "the path's end", "is": "a minimum", "energy_eV": 1.51, "lengths_Å": {"H232–O217": 0.98, "H231–H232": 2.3, "H231–Ti126": 1.73, "O217–Ti126": 3.79, "O219–Ti131": 2.11}, "bonded_neighbours_Å": {"Ti126": "H231 1.73, N144 2.09, N143 2.10, N149 2.12, N148 2.13, N106 2.18", "Ti131": "N111 2.10, N154 2.11, N148 2.11, N155 2.12, N149 2.12, O219 2.11", "O217": "H232 0.98, C218 1.28", "O219": "C218 1.23, Ti131 2.11", "H231": "Ti126 1.73", "H232": "O217 0.98"}, "bader_charges_e": {"Ti126": 1.92, "Ti131": 1.97, "O217": -1.17, "O219": -1.26, "H231": -0.47, "H232": 0.65}, "work_function_eV": 5.61, "dipole_e_Å": -3.09}, {"state": "the surface after the step", "is": "a minimum", "lengths_Å": {"H231–Ti126": 1.72}, "bonded_neighbours_Å": {"Ti126": "H231 1.72, N143 2.11, N144 2.11, N148 2.11, N149 2.11, N106 2.22", "Ti131": "N111 1.98, N154 2.09, N155 2.10, N148 2.10, N149 2.11", "H231": "Ti126 1.72"}, "bader_charges_e": {"Ti126": 1.93, "Ti131": 1.89, "H231": -0.44}, "work_function_eV": 5.73, "dipole_e_Å": -3.2}, {"state": "the leaving gas", "is": "a molecule of C₂HO₂F₃", "lengths_Å": {"H232–O217": 0.97}, "bonded_neighbours_Å": {"O217": "H232 0.97, C218 1.34", "O219": "C218 1.19", "H232": "O217 0.97"}, "bader_charges_e": {"O217": -1.14, "O219": -1.18, "H232": 0.61}, "homo_lumo_gap_eV": {"r²SCAN+rVV10": 5.75}}], "vibrations_at_its_top": {"method": "r²SCAN+rVV10, harmonic, with imaginary wavenumbers written as negative", "moving_atoms": "C2H2F3O3", "zero_point_energy_less_the_reactants_eV": 0.18, "wavenumbers_per_cm": [3329, 1722, 1672, 1485, 1241, 1211, 1191, 1147, 999, 828, 771, 703, 684, 609, 554, 529, 518, 459, 417, 341, 292, 279, 200, 163, 141, 115, 111, 79, 72, -241]}, "positions_Å": {"the saddle": "N106 6.68 0.00 10.22; N111 8.02 -2.67 10.26; Ti126 6.68 0.02 12.37; Ti131 8.01 -2.66 12.37; N143 4.68 0.69 12.27; N144 7.33 2.01 12.28; N148 6.01 -2.00 12.35; N149 8.69 -0.66 12.35; N154 7.37 -4.67 12.30; N155 10.01 -3.35 12.30; O217 6.36 -1.70 15.61; C218 7.54 -2.20 15.51; O219 8.10 -2.61 14.50; C220 8.28 -2.11 16.85; F221 9.26 -3.00 16.91; F222 8.79 -0.88 16.92; F223 7.47 -2.29 17.89; H231 6.55 0.10 14.10; H232 6.01 -1.40 14.73", "the surface after the step": "N106 6.68 0.00 10.22; N111 8.02 -2.67 10.24; Ti126 6.68 0.00 12.44; Ti131 8.01 -2.67 12.22; N143 4.69 0.68 12.29; N144 7.32 2.00 12.29; N148 6.02 -2.00 12.33; N149 8.68 -0.68 12.34; N154 7.37 -4.66 12.30; N155 9.99 -3.35 12.30; H231 6.64 0.03 14.16"}, "notes_on_the_results": {"doubts": ["The path's start lies 1.02 eV above the adsorbed complex. No path up to it was converged, so a higher saddle may lie there."]}}], "rates": {"about": "Rates are by transition-state theory, from each named method's energies on r²SCAN+rVV10's structures, with a value for each temperature. The spread is the range of the methods' logarithms. rev-vdW-DF2 and optB88-vdW are close kin, so their agreement shows little. Gases are ideal, with their translation, rigid rotation, symmetry number and spin. Calculated vibrations are r²SCAN+rVV10's harmonic ones, of the whole molecule and of the surface's light atoms that it engages. A small imaginary one counts as real, and any under 50 cm⁻¹ is raised to that. Every site is taken to cover 0.2 nm², to match the calculated one, to ignore its neighbours and to trap each molecule that strikes it while it's empty. Desorption follows from that by detailed balance. “At once” marks a constant over kT/h, about 10¹³ s⁻¹, where this theory fails and no spread is given. A reaction's rate is how fast an unreacted site is converted for good, if that were its only reaction. A layer's group that leaves as a molecule counts as lost only once it's in the gas. The rate includes the wait for a molecule, so it can't exceed the collisions, and methods that all reach that limit may still differ on the barrier. Tunnelling, other conformers and a weakly bound molecule's free gliding are left out, so the spread isn't the whole error. These are single steps on an ideal face, and not rates of growth.", "celsius": [150, 250, 350, 450], "gas_pressure_Pa": 10, "log10_collisions_with_a_site_per_second": [5.3, 5.2, 5.2, 5.1], "the_whole_molecule": {"vibrations": "calculated", "entropy_of_adsorption_J_per_mol_K_at_250_C_and_1_bar": -40, "desorption": {"log10_prefactor_per_second_at_250_C": 11.1, "log10_rate_constant_per_second": {"r²SCAN+rVV10": [11.8, 11.7, 11.6, 11.5], "rev-vdW-DF2": [11.7, 11.6, 11.5, 11.4], "optB88-vdW": [11.4, 11.4, 11.3, 11.3], "spread": [0.4, 0.3, 0.3, 0.2]}}, "log10_share_of_sites_taken_if_it_did_not_react": {"r²SCAN+rVV10": [-6.5, -6.5, -6.4, -6.3], "rev-vdW-DF2": [-6.4, -6.4, -6.3, -6.3], "optB88-vdW": [-6.2, -6.2, -6.2, -6.1], "spread": [0.3, 0.3, 0.2, 0.2]}}, "reactions": [{"equation": "C₂F₃O₂* + H₂ → CF₃COOH + H*", "vibrations": "calculated", "over_its_transition_state_from_the_bound_molecule": {"log10_prefactor_per_second_at_250_C": 8.8, "arrhenius_activation_energy_eV_at_250_C": {"r²SCAN+rVV10": 1.62, "rev-vdW-DF2": 1.68, "optB88-vdW": 1.71}, "log10_rate_constant_per_second": {"r²SCAN+rVV10": [-10.5, -6.8, -4.3, -2.5], "rev-vdW-DF2": [-11.2, -7.3, -4.8, -2.9], "optB88-vdW": [-11.6, -7.7, -5.1, -3.2], "spread": [1.1, 0.9, 0.8, 0.7]}}, "log10_reverse_rate_constant_per_second": {"r²SCAN+rVV10": [12.4, 12.5, 12.5, 12.5], "rev-vdW-DF2": [12.6, 12.6, 12.6, 12.6], "optB88-vdW": [12.5, 12.5, 12.5, 12.6], "spread": [0.2, 0.1, 0.1, 0.1]}, "desorption_of_its_by_product": {"log10_prefactor_per_second_at_250_C": 18.6, "arrhenius_activation_energy_eV_at_250_C": {"r²SCAN+rVV10": 1.4, "rev-vdW-DF2": 0.95, "optB88-vdW": 1.24}, "log10_rate_constant_per_second": {"r²SCAN+rVV10": [1.9, 5.1, 7.2, 8.8], "rev-vdW-DF2": [7.2, 9.4, 10.9, 11.9], "optB88-vdW": [3.8, 6.7, 8.6, 9.9], "spread": [5.3, 4.3, 3.7, 3.1]}}, "log10_chance_that_a_colliding_molecule_reacts_before_it_leaves": {"r²SCAN+rVV10": [-32.8, -25.8, -21.1, -17.7], "rev-vdW-DF2": [-28.2, -22.1, -18.0, -15.1], "optB88-vdW": [-31.7, -24.9, -20.3, -17.0], "spread": [4.6, 3.7, 3.1, 2.6]}, "log10_rate_per_site_per_second": {"r²SCAN+rVV10": [-27.6, -20.6, -15.9, -12.6], "rev-vdW-DF2": [-23.0, -16.9, -12.8, -9.9], "optB88-vdW": [-26.5, -19.7, -15.2, -11.9], "spread": [4.6, 3.7, 3.1, 2.7]}}]}, "notes_on_the_results": {"doubts": ["The layer is crowded, in that its weakest molecule gains 0.4 eV less than a lone one in r²SCAN+rVV10. Any one molecule's loss can relieve that, so a fast loss may only thin the layer."]}, "run_times": ["r²SCAN+rVV10 relaxation, with the learned potential PET-MAD choosing the steps, 5 runs (224 to 232 atoms): 212 to 613 s each on 32 vCPUs (AMD EPYC, Intel Xeon).", "r²SCAN+rVV10 single point, with a search for lower electronic states, 8 runs (224 to 232 atoms): 752 to 3,732 s each on 32 vCPUs (AMD EPYC, Intel Xeon).", "r²SCAN+rVV10 relaxation of a molecule in the DFT code, with the learned potential PET-MAD choosing the steps, 2 runs (2 to 8 atoms): 11 to 13 s each on 8 vCPUs (AMD EPYC).", "r²SCAN+rVV10 single point of a molecule in the DFT code, with a search for lower electronic states, 2 runs (2 to 8 atoms): 14 to 17 s each on 8 vCPUs (AMD EPYC).", "search for the step's paths with the learned potential PET-MAD and D3(BJ) (232 atoms): 7,471 s on 32 vCPUs (AMD EPYC).", "r²SCAN+rVV10 search for saddles and their ends in the DFT code, with the learned potential PET-MAD choosing the steps (232 atoms): 3,862 s on 32 vCPUs (AMD EPYC).", "anneals by molecular dynamics, and relaxations with a learned potential, and not DFT (224 atoms): 67 s on one shared H100.", "rev-vdW-DF2 single point of a molecule in the DFT code, with a search for lower electronic states, 2 runs (2 to 8 atoms): 11 to 28 s each on 8 vCPUs (AMD EPYC).", "optB88-vdW single point of a molecule in the DFT code, with a search for lower electronic states, 2 runs (2 to 8 atoms): 9 to 31 s each on 8 vCPUs (AMD EPYC).", "RPBE single point of a molecule in the DFT code, with a search for lower electronic states, 2 runs (2 to 8 atoms): 6 to 21 s each on 8 vCPUs (AMD EPYC).", "rev-vdW-DF2 single point, with a search for lower electronic states (230 atoms): 458 s on 32 vCPUs (AMD EPYC).", "optB88-vdW single point, with a search for lower electronic states (230 atoms): 1,086 s on 32 vCPUs (Intel Xeon).", "RPBE single point, with a search for lower electronic states (230 atoms): 282 s on 32 vCPUs (AMD EPYC).", "rev-vdW-DF2 single points on 4 structures in the DFT code, with a search for lower electronic states (232 atoms): 1,103 s on 32 vCPUs (Intel Xeon).", "optB88-vdW single points on 4 structures in the DFT code, with a search for lower electronic states (232 atoms): 2,433 s on 32 vCPUs (AMD EPYC).", "RPBE single points on 4 structures in the DFT code, with a search for lower electronic states (232 atoms): 1,807 s on 32 vCPUs (AMD EPYC).", "r²SCAN+rVV10 force constants by finite differences in the DFT code, 6 runs (224 to 232 atoms): 593 to 4,073 s each on 32 vCPUs (AMD EPYC, Intel Xeon).", "r²SCAN+rVV10 force constants by finite differences in the DFT code, 2 runs (2 to 8 atoms): 23 to 262 s each on 8 vCPUs (AMD EPYC)."]}